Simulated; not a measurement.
{"formula": "InRhO3", "space_group": "Pnma", "property": "lattice thermal conductivity", "of": {"temperature_K": 300}, "method": {"name": "harmonic phonons by finite displacements in r²SCAN", "program": "Our DFT code for the forces and phonopy 4.13 for the interpolation, with our own scripts for the force constants and sums", "known_error": "In our tests of r²SCAN, 11 of 136 crystals with a measured structure had an imaginary mode, and in 7 crystals whose lowest mode was at 20i to 73i cm⁻¹, VASP's lay within 9 cm⁻¹ of it."}, "notes": ["Wavevectors q are in the reciprocal axes of the conventional cell.", "The remaining notes are on the crystal's structure and ground state.", "A real form can lie above another if it is made at high pressure or temperature. DFT can also misrank two forms, as r²SCAN puts rutile above anatase, and hcp Co above bcc.", "The gap of an oxide of Zn, Cd, In or tetravalent Sn in r²SCAN is often half the real one."], "caution": "Some of these results are doubtful; see the notes after them.", "values": {"conductivity_W_per_m_K": null}, "structure": {"cell": {"a": 5.435, "b": 7.729, "c": 5.255}, "sites": [["In", "4c", 0.0646, 0.25, 0.4744], ["Rh", "4a", 0, 0, 0], ["O", "4c", 0.431, 0.25, 0.6374], ["O", "8d", 0.1983, 0.5775, 0.695]], "relaxed_in": "r²SCAN", "starting_structure": "a calculated one from the Materials Project"}, "ground_state": {"method": "r²SCAN", "program": "our DFT code", "energy_above_hull_meV_per_atom": 47, "magnetic_order": "none"}, "notes_on_the_results": {"notes": ["No conductivity was calculated, since the Boltzmann equation needs every phonon to be real.", "There are imaginary modes at 2 of the 8 wavevectors that were calculated. The lowest calculated mode is 79i cm⁻¹ at q = (1/2, 0, 1/2). It has 83% of its kinetic energy on O and 17% on In. O moves furthest. So the crystal would distort at 0 K, unless zero-point motion prevents it. Heat can make such a structure stable, which harmonic phonons can't show.", "The remaining notes are on the crystal's structure and ground state.", "Another structure of this formula, one from the Materials Project in space group P2_1/c, lies 30 meV per atom below the crystal."]}, "run_times": {"this_property": ["Our DFT code, r²SCAN single point, 81 runs: from 14 s (20 atoms, 256 k-points) to 1.8 min (40 atoms, 128 k-points) on 16 vCPUs (AMD EPYC), summing to 91 min.", "Our DFT code, r²SCAN DFPT permittivity and Born charges with their ground state (20 atoms, 96 k-points, further k-points of its own for the field's response): 88 s on 16 vCPUs (AMD EPYC).", "phonopy, phonon spectrum and thermal properties from given force constants (20 atoms): 10 s on 4 vCPUs (Intel Xeon).", "phonopy, phonon density of states from given force constants (20 atoms): 2 s on 4 vCPUs (Intel Xeon).", "Together these used 25 vCPU-hours."]}}